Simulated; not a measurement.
{"material": "amorphous Be₀.₈Ti₀.₂O₁.₀₃N₀.₁₁ on GaN", "family": "amorphous insulators on GaN and silicon carbide", "design": {"channel": "GaN", "host": "Be", "guest": "Ti", "share": 0.2, "nitrogen": 0.1}, "what": "one periodic stack of amorphous Be₀.₈Ti₀.₂O₁.₀₃N₀.₁₁ and GaN(0001), with two interfaces", "formula": "Be52Ga120Ti13H18N128O75", "method": "Quenched from the melt with the learned potential PET-MAD, and partly relaxed in r²SCAN with the channel's inner planes held. The barriers use this stack's line-up, HSE06 edges for the channel, and dielectric-dependent PBE0 edges for the vibrating glass. The channel is two mirrored halves, whose backs are capped with hydrogen and face each other across a gap.", "check_against_measurements": {"summary": "Barriers for holes were compared with 18 photoemission values from three groups, mostly of simple oxides on GaN. A change of insulator within one group's values was 0.63 eV off, against 1.03 eV for predicting no change, but among the metal oxides alone it was hardly better than predicting no change. Barriers for electrons failed the same check (1.6 eV off, no better than no change), and oxynitrides, the interface's own dipole and the other properties are unchecked.", "properties": {"barrier for holes": {"bar": "missed, with an error in a change of 0.63 eV, where 0.5 was allowed and predicting no change gives 1.03", "least_change_taken_as_resolved": "0.65 eV"}}, "failed": {"barrier for electrons": "an error in a change of 1.63 eV, against a bar of 0.50 and 1.60 for predicting no change"}}, "known_limit": "Against 12 measured cases on GaN and SiC, ten of this method's conduction edges were within about 0.8 eV, as often high as low. MgO's was about 3 eV too low, and that of an oxide of Al and Ti 1.5 eV too high. So a change in the barrier for electrons between insulators was no better than predicting none.", "caveats": ["By our own rule, a cell is partly crystallised if its cations' strongest Bragg peak is over half a perfect crystal's. Glassy ones have 0.15 to 0.4 of it, and some lie between.", "The hybrid's gaps of these glasses can miss those of real films by about 2 eV either way. Silica's is 9.9 eV against a measured 8.9 (Afanas'ev and Stesmans, 2000), and MgO's barriers on GaN are 2.3 eV for holes and 0.1 for electrons, against a measured 1.2 and 2.8 (Supardan and colleagues, 2019)."], "quench_ps": 14.1, "partly_crystallised": false, "strongest_bragg_peak_of_the_cations": 0.128, "barriers_ev": {"electrons": 1.61, "holes": 0.829}, "r2scan_gap_at_one_k_point_ev": 2.089, "largest_force_left_ev_angstrom": 0.148, "structure_from_learned_potential": {"lattice_angstrom": [[9.567, 5.524, 0.0], [-9.567, 5.524, 0.0], [0.0, 0.0, 44.724]], "sites_fractional": [["Ga", 0.9989, 0.4997, 0.6292], ["Ga", 0.1664, 0.8248, 0.6295], ["Ga", 0.0113, 0.0003, 0.6298], ["Ga", 0.1757, 0.3433, 0.6284], ["Ga", 0.3417, 0.6696, 0.6245], ["Ga", 0.3424, 0.1604, 0.6261], ["Ga", 0.5021, 0.5028, 0.6237], ["Ga", 0.6724, 0.8368, 0.6251], ["Ga", 0.5081, 0.9981, 0.6315], ["Ga", 0.6677, 0.3346, 0.6266], ["Ga", 0.8359, 0.6669, 0.6264], ["Ga", 0.836, 0.1723, 0.6259], ["N", 0.1675, 0.6615, 0.614], ["N", 0.3349, 0.988, 0.6142], ["N", 0.175, 0.1709, 0.6152], ["N", 0.3379, 0.5021, 0.6108], ["N", 0.5081, 0.8384, 0.6115], ["N", 0.5022, 0.3353, 0.6116], ["N", 0.6712, 0.6692, 0.6115], ["N", 0.8435, 0.0056, 0.6146], ["N", 0.6646, 0.1665, 0.6132], ["N", 0.8363, 0.5007, 0.6125], ["N", 0.0039, 0.8324, 0.6134], ["N", 0.005, 0.3373, 0.6136], ["Ga", 0.1659, 0.6659, 0.5698], ["Ga", 0.3338, 0.997, 0.5701], ["Ga", 0.1677, 0.1675, 0.5703], ["Ga", 0.3333, 0.4999, 0.5681], ["Ga", 0.5012, 0.835, 0.5688], ["Ga", 0.5004, 0.3334, 0.5685], ["Ga", 0.6675, 0.6671, 0.5684], ["Ga", 0.8354, 0.001, 0.5698], ["Ga", 0.6649, 0.1656, 0.5696], ["Ga", 0.8339, 0.5, 0.5692], ["Ga", 0.0009, 0.8335, 0.5697], ["Ga", 0.0012, 0.3348, 0.5697], ["N", 0.0, 0.5, 0.555], ["N", 0.1667, 0.8333, 0.555], ["N", 0.0, 0.0, 0.555], ["N", 0.1667, 0.3333, 0.555], ["N", 0.3333, 0.6667, 0.555], ["N", 0.3333, 0.1667, 0.555], ["N", 0.5, 0.5, 0.555], ["N", 0.6667, 0.8333, 0.555], ["N", 0.5, 0.0, 0.555], ["N", 0.6667, 0.3333, 0.555], ["N", 0.8333, 0.6667, 0.555], ["N", 0.8333, 0.1667, 0.555], ["Ga", 0.0, 0.5, 0.5112], ["Ga", 0.1667, 0.8333, 0.5112], ["Ga", 0.0, 0.0, 0.5112], ["Ga", 0.1667, 0.3333, 0.5112], ["Ga", 0.3333, 0.6667, 0.5112], ["Ga", 0.3333, 0.1667, 0.5112], ["Ga", 0.5, 0.5, 0.5112], ["Ga", 0.6667, 0.8333, 0.5112], ["Ga", 0.5, 0.0, 0.5112], ["Ga", 0.6667, 0.3333, 0.5112], ["Ga", 0.8333, 0.6667, 0.5112], ["Ga", 0.8333, 0.1667, 0.5112], ["N", 0.1667, 0.6667, 0.4969], ["N", 0.3333, 1.0, 0.4969], ["N", 0.1667, 0.1667, 0.4969], ["N", 0.3333, 0.5, 0.4969], ["N", 0.5, 0.8333, 0.4969], ["N", 0.5, 0.3333, 0.4969], ["N", 0.6667, 0.6667, 0.4969], ["N", 0.8333, 1.0, 0.4969], ["N", 0.6667, 0.1667, 0.4969], ["N", 0.8333, 0.5, 0.4969], ["N", 0.0, 0.8333, 0.4969], ["N", 1.0, 0.3333, 0.4969], ["Ga", 0.1667, 0.6667, 0.4531], ["Ga", 0.3333, 1.0, 0.4531], ["Ga", 0.1667, 0.1667, 0.4531], ["Ga", 0.3333, 0.5, 0.4531], ["Ga", 0.5, 0.8333, 0.4531], ["Ga", 0.5, 0.3333, 0.4531], ["Ga", 0.6667, 0.6667, 0.4531], ["Ga", 0.8333, 1.0, 0.4531], ["Ga", 0.6667, 0.1667, 0.4531], ["Ga", 0.8333, 0.5, 0.4531], ["Ga", 0.0, 0.8333, 0.4531], ["Ga", 1.0, 0.3333, 0.4531], ["N", 0.0, 0.5, 0.4388], ["N", 0.1667, 0.8333, 0.4388], ["N", 0.0, 0.0, 0.4388], ["N", 0.1667, 0.3333, 0.4388], ["N", 0.3333, 0.6667, 0.4388], ["N", 0.3333, 0.1667, 0.4388], ["N", 0.5, 0.5, 0.4388], ["N", 0.6667, 0.8333, 0.4388], ["N", 0.5, 0.0, 0.4388], ["N", 0.6667, 0.3333, 0.4388], ["N", 0.8333, 0.6667, 0.4388], ["N", 0.8333, 0.1667, 0.4388], ["Ga", 0.0, 0.5, 0.3951], ["Ga", 0.1667, 0.8333, 0.3951], ["Ga", 0.0, 0.0, 0.3951], ["Ga", 0.1667, 0.3333, 0.3951], ["Ga", 0.3333, 0.6667, 0.3951], ["Ga", 0.3333, 0.1667, 0.3951], ["Ga", 0.5, 0.5, 0.3951], ["Ga", 0.6667, 0.8333, 0.3951], ["Ga", 0.5, 0.0, 0.3951], ["Ga", 0.6667, 0.3333, 0.3951], ["Ga", 0.8333, 0.6667, 0.3951], ["Ga", 0.8333, 0.1667, 0.3951], ["N", 0.1667, 0.6667, 0.3808], ["N", 0.3333, 1.0, 0.3808], ["N", 0.1667, 0.1667, 0.3808], ["N", 0.3333, 0.5, 0.3808], ["N", 0.5, 0.8333, 0.3808], ["N", 0.5, 0.3333, 0.3808], ["N", 0.6667, 0.6667, 0.3808], ["N", 0.8333, 1.0, 0.3808], ["N", 0.6667, 0.1667, 0.3808], ["N", 0.8333, 0.5, 0.3808], ["N", 0.0, 0.8333, 0.3808], ["N", 1.0, 0.3333, 0.3808], ["H", 0.3333, 1.0, 0.3579], ["H", 0.1667, 0.1667, 0.3579], ["H", 0.3333, 0.5, 0.3579], ["H", 0.5, 0.8333, 0.3579], ["H", 0.6667, 0.6667, 0.3579], ["H", 0.6667, 0.1667, 0.3579], ["H", 0.8333, 0.5, 0.3579], ["H", 0.0, 0.8333, 0.3579], ["H", 1.0, 0.3333, 0.3579], ["Ga", 0.0031, 0.5021, 0.0009], ["Ga", 0.1766, 0.8519, 0.0015], ["Ga", 0.0024, 0.0051, 0.0016], ["Ga", 0.166, 0.3348, 0.0015], ["Ga", 0.3299, 0.6746, 0.9985], ["Ga", 0.3254, 0.1495, 0.0006], ["Ga", 0.4976, 0.4973, 0.9963], ["Ga", 0.6666, 0.835, 0.0006], ["Ga", 0.5082, 0.9986, 0.9987], ["Ga", 0.6746, 0.3339, 0.9982], ["Ga", 0.8333, 0.672, 0.0037], ["Ga", 0.8387, 0.1701, 0.0017], ["N", 0.1647, 0.6749, 0.0142], ["N", 0.3491, 0.0013, 0.0169], ["N", 0.1701, 0.1686, 0.0151], ["N", 0.334, 0.5057, 0.012], ["N", 0.4994, 0.8308, 0.0145], ["N", 0.4986, 0.3272, 0.0104], ["N", 0.6613, 0.6636, 0.0142], ["N", 0.8362, 0.0023, 0.0156], ["N", 0.6696, 0.1675, 0.0138], ["N", 0.835, 0.504, 0.0145], ["N", 0.0027, 0.8386, 0.0149], ["N", 0.0015, 0.3366, 0.0163], ["Ga", 0.1667, 0.6677, 0.058], ["Ga", 0.336, 0.0002, 0.0593], ["Ga", 0.1673, 0.167, 0.0586], ["Ga", 0.3342, 0.5017, 0.057], ["Ga", 0.4995, 0.8331, 0.0579], ["Ga", 0.5002, 0.3327, 0.0565], ["Ga", 0.6647, 0.666, 0.058], ["Ga", 0.8336, 0.0003, 0.0587], ["Ga", 0.6662, 0.1663, 0.0577], ["Ga", 0.8336, 0.4998, 0.0583], ["Ga", 0.0009, 0.8343, 0.0588], ["Ga", 1.0, 0.3335, 0.059], ["N", 0.0, 0.5, 0.0724], ["N", 0.1667, 0.8333, 0.0724], ["N", 0.0, 0.0, 0.0724], ["N", 0.1667, 0.3333, 0.0724], ["N", 0.3333, 0.6667, 0.0724], ["N", 0.3333, 0.1667, 0.0724], ["N", 0.5, 0.5, 0.0724], ["N", 0.6667, 0.8333, 0.0724], ["N", 0.5, 0.0, 0.0724], ["N", 0.6667, 0.3333, 0.0724], ["N", 0.8333, 0.6667, 0.0724], ["N", 0.8333, 0.1667, 0.0724], ["Ga", 0.0, 0.5, 0.1161], ["Ga", 0.1667, 0.8333, 0.1161], ["Ga", 0.0, 0.0, 0.1161], ["Ga", 0.1667, 0.3333, 0.1161], ["Ga", 0.3333, 0.6667, 0.1161], ["Ga", 0.3333, 0.1667, 0.1161], ["Ga", 0.5, 0.5, 0.1161], ["Ga", 0.6667, 0.8333, 0.1161], ["Ga", 0.5, 0.0, 0.1161], ["Ga", 0.6667, 0.3333, 0.1161], ["Ga", 0.8333, 0.6667, 0.1161], ["Ga", 0.8333, 0.1667, 0.1161], ["N", 0.1667, 0.6667, 0.1305], ["N", 0.3333, 1.0, 0.1305], ["N", 0.1667, 0.1667, 0.1305], ["N", 0.3333, 0.5, 0.1305], ["N", 0.5, 0.8333, 0.1305], ["N", 0.5, 0.3333, 0.1305], ["N", 0.6667, 0.6667, 0.1305], ["N", 0.8333, 1.0, 0.1305], ["N", 0.6667, 0.1667, 0.1305], ["N", 0.8333, 0.5, 0.1305], ["N", 0.0, 0.8333, 0.1305], ["N", 1.0, 0.3333, 0.1305], ["Ga", 0.1667, 0.6667, 0.1742], ["Ga", 0.3333, 1.0, 0.1742], ["Ga", 0.1667, 0.1667, 0.1742], ["Ga", 0.3333, 0.5, 0.1742], ["Ga", 0.5, 0.8333, 0.1742], ["Ga", 0.5, 0.3333, 0.1742], ["Ga", 0.6667, 0.6667, 0.1742], ["Ga", 0.8333, 1.0, 0.1742], ["Ga", 0.6667, 0.1667, 0.1742], ["Ga", 0.8333, 0.5, 0.1742], ["Ga", 0.0, 0.8333, 0.1742], ["Ga", 1.0, 0.3333, 0.1742], ["N", 0.0, 0.5, 0.1885], ["N", 0.1667, 0.8333, 0.1885], ["N", 0.0, 0.0, 0.1885], ["N", 0.1667, 0.3333, 0.1885], ["N", 0.3333, 0.6667, 0.1885], ["N", 0.3333, 0.1667, 0.1885], ["N", 0.5, 0.5, 0.1885], ["N", 0.6667, 0.8333, 0.1885], ["N", 0.5, 0.0, 0.1885], ["N", 0.6667, 0.3333, 0.1885], ["N", 0.8333, 0.6667, 0.1885], ["N", 0.8333, 0.1667, 0.1885], ["Ga", 0.0, 0.5, 0.2323], ["Ga", 0.1667, 0.8333, 0.2323], ["Ga", 0.0, 0.0, 0.2323], ["Ga", 0.1667, 0.3333, 0.2323], ["Ga", 0.3333, 0.6667, 0.2323], ["Ga", 0.3333, 0.1667, 0.2323], ["Ga", 0.5, 0.5, 0.2323], ["Ga", 0.6667, 0.8333, 0.2323], ["Ga", 0.5, 0.0, 0.2323], ["Ga", 0.6667, 0.3333, 0.2323], ["Ga", 0.8333, 0.6667, 0.2323], ["Ga", 0.8333, 0.1667, 0.2323], ["N", 0.1667, 0.6667, 0.2466], ["N", 0.3333, 1.0, 0.2466], ["N", 0.1667, 0.1667, 0.2466], ["N", 0.3333, 0.5, 0.2466], ["N", 0.5, 0.8333, 0.2466], ["N", 0.5, 0.3333, 0.2466], ["N", 0.6667, 0.6667, 0.2466], ["N", 0.8333, 1.0, 0.2466], ["N", 0.6667, 0.1667, 0.2466], ["N", 0.8333, 0.5, 0.2466], ["N", 0.0, 0.8333, 0.2466], ["N", 1.0, 0.3333, 0.2466], ["H", 0.3333, 1.0, 0.2694], ["H", 0.1667, 0.1667, 0.2694], ["H", 0.3333, 0.5, 0.2694], ["H", 0.5, 0.8333, 0.2694], ["H", 0.6667, 0.6667, 0.2694], ["H", 0.6667, 0.1667, 0.2694], ["H", 0.8333, 0.5, 0.2694], ["H", 0.0, 0.8333, 0.2694], ["H", 1.0, 0.3333, 0.2694], ["Be", 0.6824, 0.3153, 0.7917], ["Ti", 0.618, 0.7352, 0.8785], ["O", 0.3405, 0.86, 0.9094], ["Be", 0.9005, 0.4637, 0.8937], ["Be", 0.4738, 0.8597, 0.8344], ["Be", 0.5707, 0.8554, 0.7885], ["O", 0.1118, 0.6608, 0.8236], ["Be", 0.1292, 0.537, 0.8354], ["Be", 0.391, 0.8497, 0.9417], ["O", 0.6771, 0.3777, 0.6674], ["Be", 0.0389, 0.159, 0.8492], ["Be", 0.1573, 0.5765, 0.9423], ["O", 0.3601, 0.0936, 0.8901], ["O", 0.5657, 0.9652, 0.6694], ["Be", 0.1117, 0.8005, 0.739], ["O", 0.1333, 0.7862, 0.7719], ["Be", 0.3196, 0.0207, 0.8197], ["O", 0.6717, 0.4886, 0.9154], ["Be", 0.6837, 0.0175, 0.9447], ["O", 0.257, 0.5624, 0.8576], ["Be", 0.9903, 0.1663, 0.9484], ["O", 0.1411, 0.794, 0.6708], ["Be", 0.1313, 0.1312, 0.6924], ["Be", 0.5841, 0.1755, 0.7351], ["N", 0.0342, 0.9877, 0.672], ["Be", 0.6621, 0.652, 0.6729], ["Be", 0.3307, 0.1921, 0.8693], ["O", 0.435, 0.0482, 0.7336], ["O", 0.7251, 0.054, 0.9111], ["N", 0.9978, 0.9389, 0.7722], ["O", 0.1459, 0.9451, 0.8183], ["Be", 0.9311, 0.3717, 0.794], ["Be", 0.0562, 0.8425, 0.7912], ["O", 0.8949, 0.7069, 0.8051], ["O", 0.7654, 0.5812, 0.7579], ["Be", 0.1074, 0.898, 0.6864], ["O", 0.4216, 0.7188, 0.8131], ["O", 0.7649, 0.8145, 0.9031], ["Be", 0.4152, 0.9728, 0.7647], ["Be", 0.0329, 0.7621, 0.8995], ["Ti", 0.8596, 0.6464, 0.8452], ["Ti", 0.4706, 0.4394, 0.9154], ["O", 0.4515, 0.8589, 0.7694], ["Ti", 0.8156, 0.8441, 0.942], ["O", 0.9569, 0.5127, 0.6711], ["O", 0.8901, 0.1491, 0.8605], ["Be", 0.8753, 0.1848, 0.8984], ["N", 0.6933, 0.8746, 0.9597], ["O", 0.5038, 0.7257, 0.7119], ["Be", 0.3448, 0.7188, 0.783], ["O", 0.6844, 0.187, 0.7108], ["O", 0.3876, 0.0565, 0.7882], ["O", 0.0395, 0.1066, 0.7216], ["O", 0.2009, 0.4084, 0.6668], ["Be", 0.5218, 0.808, 0.6812], ["O", 0.521, 0.979, 0.9573], ["Be", 0.1488, 0.2075, 0.8983], ["Be", 0.2754, 0.9596, 0.9067], ["O", 0.7704, 0.2577, 0.8064], ["Be", 0.8948, 0.5619, 0.741], ["O", 0.0142, 0.4838, 0.96], ["Be", 0.9345, 0.1601, 0.7212], ["Be", 0.0856, 0.6466, 0.6926], ["O", 0.6145, 0.1143, 0.8631], ["Ti", 0.8159, 0.7827, 0.764], ["O", 0.9917, 0.0073, 0.9569], ["O", 0.4273, 0.1628, 0.6621], ["O", 0.1178, 0.9032, 0.9173], ["O", 0.8023, 0.6519, 0.6683], ["Be", 0.0768, 0.2925, 0.8004], ["O", 0.0169, 0.6717, 0.7217], ["O", 0.1581, 0.9412, 0.7206], ["O", 0.2235, 0.3779, 0.7832], ["O", 0.4573, 0.5866, 0.8967], ["Ti", 0.4861, 0.3293, 0.6812], ["O", 0.2016, 0.5035, 0.9185], ["Be", 0.1657, 0.8106, 0.8394], ["O", 0.1854, 0.5889, 0.7074], ["Ti", 0.8516, 0.3336, 0.6961], ["O", 0.1261, 0.295, 0.9623], ["O", 0.5182, 0.5098, 0.6666], ["O", 0.2917, 0.7089, 0.9589], ["O", 0.6524, 0.7953, 0.7698], ["Be", 0.3693, 0.5868, 0.833], ["O", 0.8473, 0.1723, 0.9597], ["N", 0.4996, 0.3711, 0.8742], ["N", 0.5336, 0.842, 0.8709], ["O", 0.7945, 0.0388, 0.7067], ["Be", 0.1784, 0.3618, 0.9312], ["N", 0.7838, 0.7907, 0.7236], ["O", 0.8207, 0.2066, 0.6657], ["O", 0.9822, 0.319, 0.7174], ["O", 0.3908, 0.692, 0.6637], ["Be", 0.6625, 0.432, 0.8831], ["O", 0.8377, 0.6979, 0.9613], ["Be", 0.8174, 0.5556, 0.7891], ["O", 0.4234, 0.4859, 0.8261], ["O", 0.023, 0.7676, 0.8643], ["Be", 0.3556, 0.4021, 0.7967], ["O", 0.0405, 0.3952, 0.8209], ["Be", 0.102, 0.0431, 0.7449], ["Be", 0.3079, 0.062, 0.7284], ["Be", 0.6217, 0.7702, 0.734], ["Be", 0.6599, 0.4246, 0.7392], ["Ti", 0.7426, 0.1295, 0.8351], ["Be", 0.2943, 0.5505, 0.8903], ["Be", 0.1158, 0.9761, 0.9459], ["Ti", 0.825, 0.542, 0.9404], ["Ti", 0.3083, 0.5484, 0.6934], ["Be", 0.0921, 0.6389, 0.7868], ["O", 0.7491, 0.3602, 0.9593], ["O", 0.6912, 0.4424, 0.8118], ["Be", 0.8718, 0.3274, 0.9451], ["Ti", 0.8502, 0.916, 0.6936], ["O", 0.7125, 0.6718, 0.8526], ["O", 0.2891, 0.2371, 0.694], ["O", 0.6303, 0.9636, 0.8162], ["O", 0.1698, 0.1755, 0.8672], ["Be", 0.0673, 0.0278, 0.804], ["O", 0.2917, 0.4288, 0.7284], ["O", 0.2807, 0.3114, 0.9167], ["Be", 0.6926, 0.0811, 0.6876], ["O", 0.0494, 0.1475, 0.8153], ["Be", 0.3832, 0.8465, 0.877], ["O", 0.4025, 0.1688, 0.8388], ["O", 0.7924, 0.4569, 0.7158], ["N", 0.3471, 0.9056, 0.8463], ["O", 0.6278, 0.2907, 0.7598], ["O", 0.0183, 0.1951, 0.9137], ["Ti", 0.5131, 0.3764, 0.8319], ["O", 0.93, 0.5095, 0.7776], ["Ti", 0.1468, 0.432, 0.7511], ["O", 0.9869, 0.2958, 0.7714], ["O", 0.2035, 0.5981, 0.7716], ["O", 0.6849, 0.8059, 0.667], ["O", 0.4912, 0.4835, 0.9553], ["Be", 0.4405, 0.0745, 0.8616], ["Be", 0.8077, 0.5212, 0.6808], ["Be", 0.3831, 0.184, 0.7753], ["N", 0.9647, 0.608, 0.914], ["Be", 0.6255, 0.002, 0.8853], ["O", 0.4237, 0.3152, 0.7931], ["O", 0.279, 0.1648, 0.7485], ["O", 0.5148, 0.3746, 0.7212], ["Be", 0.3368, 0.3092, 0.7268], ["O", 0.8787, 0.3302, 0.9089], ["O", 0.8082, 0.4774, 0.8673], ["O", 0.2214, 0.0014, 0.9705]]}, "structure_after_r2scan": {"lattice_angstrom": [[9.567, 5.524, 0.0], [-9.567, 5.524, 0.0], [0.0, 0.0, 44.724]], "sites_fractional": [["Ga", 0.9944, 0.4978, 0.6293], ["Ga", 0.1623, 0.8229, 0.6297], ["Ga", 0.0065, 0.998, 0.63], ["Ga", 0.1716, 0.3415, 0.6284], ["Ga", 0.3371, 0.6679, 0.6243], ["Ga", 0.3383, 0.1591, 0.6261], ["Ga", 0.4994, 0.5017, 0.6243], ["Ga", 0.6694, 0.8346, 0.6253], ["Ga", 0.5034, 0.9961, 0.6311], ["Ga", 0.6635, 0.3328, 0.6267], ["Ga", 0.8323, 0.6651, 0.6266], ["Ga", 0.8315, 0.17, 0.6261], ["N", 0.1632, 0.6599, 0.6139], ["N", 0.3312, 0.9867, 0.6142], ["N", 0.1713, 0.1692, 0.6151], ["N", 0.3352, 0.501, 0.611], ["N", 0.505, 0.8362, 0.6116], ["N", 0.4989, 0.3342, 0.6117], ["N", 0.668, 0.6671, 0.6115], ["N", 0.8396, 0.0042, 0.6144], ["N", 0.6609, 0.1648, 0.6131], ["N", 0.8326, 0.4989, 0.6125], ["N", 0.0006, 0.8307, 0.6134], ["N", 0.0009, 0.3355, 0.6138], ["Ga", 0.1652, 0.6658, 0.5699], ["Ga", 0.3334, 0.9968, 0.5702], ["Ga", 0.1672, 0.1673, 0.5704], ["Ga", 0.3333, 0.4998, 0.5684], ["Ga", 0.5011, 0.8348, 0.5689], ["Ga", 0.5001, 0.3335, 0.5687], ["Ga", 0.6671, 0.6667, 0.5685], ["Ga", 0.8351, 0.001, 0.5699], ["Ga", 0.6646, 0.1657, 0.5696], ["Ga", 0.8336, 0.5, 0.5693], ["Ga", 0.0005, 0.8332, 0.5699], ["Ga", 0.0006, 0.3346, 0.5698], ["N", 0.0, 0.5, 0.555], ["N", 0.1667, 0.8333, 0.555], ["N", 0.0, 0.0, 0.555], ["N", 0.1667, 0.3333, 0.555], ["N", 0.3333, 0.6667, 0.555], ["N", 0.3333, 0.1667, 0.555], ["N", 0.5, 0.5, 0.555], ["N", 0.6667, 0.8333, 0.555], ["N", 0.5, 0.0, 0.555], ["N", 0.6667, 0.3333, 0.555], ["N", 0.8333, 0.6667, 0.555], ["N", 0.8333, 0.1667, 0.555], ["Ga", 0.0, 0.5, 0.5112], ["Ga", 0.1667, 0.8333, 0.5112], ["Ga", 0.0, 0.0, 0.5112], ["Ga", 0.1667, 0.3333, 0.5112], ["Ga", 0.3333, 0.6667, 0.5112], ["Ga", 0.3333, 0.1667, 0.5112], ["Ga", 0.5, 0.5, 0.5112], ["Ga", 0.6667, 0.8333, 0.5112], ["Ga", 0.5, 0.0, 0.5112], ["Ga", 0.6667, 0.3333, 0.5112], ["Ga", 0.8333, 0.6667, 0.5112], ["Ga", 0.8333, 0.1667, 0.5112], ["N", 0.1667, 0.6667, 0.4969], ["N", 0.3333, 1.0, 0.4969], ["N", 0.1667, 0.1667, 0.4969], ["N", 0.3333, 0.5, 0.4969], ["N", 0.5, 0.8333, 0.4969], ["N", 0.5, 0.3333, 0.4969], ["N", 0.6667, 0.6667, 0.4969], ["N", 0.8333, 1.0, 0.4969], ["N", 0.6667, 0.1667, 0.4969], ["N", 0.8333, 0.5, 0.4969], ["N", 0.0, 0.8333, 0.4969], ["N", 1.0, 0.3333, 0.4969], ["Ga", 0.1667, 0.6667, 0.4531], ["Ga", 0.3333, 1.0, 0.4531], ["Ga", 0.1667, 0.1667, 0.4531], ["Ga", 0.3333, 0.5, 0.4531], ["Ga", 0.5, 0.8333, 0.4531], ["Ga", 0.5, 0.3333, 0.4531], ["Ga", 0.6667, 0.6667, 0.4531], ["Ga", 0.8333, 1.0, 0.4531], ["Ga", 0.6667, 0.1667, 0.4531], ["Ga", 0.8333, 0.5, 0.4531], ["Ga", 0.0, 0.8333, 0.4531], ["Ga", 1.0, 0.3333, 0.4531], ["N", 0.0, 0.5, 0.4388], ["N", 0.1667, 0.8333, 0.4388], ["N", 0.0, 0.0, 0.4388], ["N", 0.1667, 0.3333, 0.4388], ["N", 0.3333, 0.6667, 0.4388], ["N", 0.3333, 0.1667, 0.4388], ["N", 0.5, 0.5, 0.4388], ["N", 0.6667, 0.8333, 0.4388], ["N", 0.5, 0.0, 0.4388], ["N", 0.6667, 0.3333, 0.4388], ["N", 0.8333, 0.6667, 0.4388], ["N", 0.8333, 0.1667, 0.4388], ["Ga", 0.0, 0.5, 0.3951], ["Ga", 0.1667, 0.8333, 0.3951], ["Ga", 0.0, 0.0, 0.3951], ["Ga", 0.1667, 0.3333, 0.3951], ["Ga", 0.3333, 0.6667, 0.3951], ["Ga", 0.3333, 0.1667, 0.3951], ["Ga", 0.5, 0.5, 0.3951], ["Ga", 0.6667, 0.8333, 0.3951], ["Ga", 0.5, 0.0, 0.3951], ["Ga", 0.6667, 0.3333, 0.3951], ["Ga", 0.8333, 0.6667, 0.3951], ["Ga", 0.8333, 0.1667, 0.3951], ["N", 0.1667, 0.6667, 0.3808], ["N", 0.3333, 1.0, 0.3808], ["N", 0.1667, 0.1667, 0.3808], ["N", 0.3333, 0.5, 0.3808], ["N", 0.5, 0.8333, 0.3808], ["N", 0.5, 0.3333, 0.3808], ["N", 0.6667, 0.6667, 0.3808], ["N", 0.8333, 1.0, 0.3808], ["N", 0.6667, 0.1667, 0.3808], ["N", 0.8333, 0.5, 0.3808], ["N", 0.0, 0.8333, 0.3808], ["N", 1.0, 0.3333, 0.3808], ["H", 0.3333, 1.0, 0.3579], ["H", 0.1667, 0.1667, 0.3579], ["H", 0.3333, 0.5, 0.3579], ["H", 0.5, 0.8333, 0.3579], ["H", 0.6667, 0.6667, 0.3579], ["H", 0.6667, 0.1667, 0.3579], ["H", 0.8333, 0.5, 0.3579], ["H", 0.0, 0.8333, 0.3579], ["H", 1.0, 0.3333, 0.3579], ["Ga", 0.001, 0.5019, 0.0007], ["Ga", 0.175, 0.851, 0.0013], ["Ga", 0.9996, 0.0044, 0.0014], ["Ga", 0.1633, 0.3334, 0.0012], ["Ga", 0.3281, 0.6746, 0.9986], ["Ga", 0.3233, 0.1484, 0.0001], ["Ga", 0.4938, 0.4957, 0.9957], ["Ga", 0.6646, 0.8344, 0.0001], ["Ga", 0.5056, 0.9983, 0.9988], ["Ga", 0.6721, 0.3327, 0.9981], ["Ga", 0.8308, 0.6714, 0.0032], ["Ga", 0.8364, 0.1696, 0.0014], ["N", 0.1629, 0.6745, 0.0144], ["N", 0.3464, 0.0006, 0.0169], ["N", 0.1681, 0.1677, 0.015], ["N", 0.3314, 0.5047, 0.012], ["N", 0.498, 0.8307, 0.0146], ["N", 0.4966, 0.3267, 0.0104], ["N", 0.6587, 0.6626, 0.0139], ["N", 0.8338, 0.0018, 0.0155], ["N", 0.6678, 0.1669, 0.0139], ["N", 0.833, 0.5037, 0.0143], ["N", 0.0008, 0.8379, 0.0147], ["N", 0.9996, 0.3362, 0.0161], ["Ga", 0.1664, 0.6677, 0.0579], ["Ga", 0.3359, 0.0002, 0.0592], ["Ga", 0.167, 0.167, 0.0584], ["Ga", 0.3338, 0.5015, 0.0568], ["Ga", 0.4993, 0.8331, 0.0578], ["Ga", 0.4997, 0.3325, 0.0563], ["Ga", 0.6642, 0.6659, 0.0577], ["Ga", 0.8333, 0.0003, 0.0585], ["Ga", 0.6661, 0.1663, 0.0576], ["Ga", 0.8334, 0.5, 0.0581], ["Ga", 0.0006, 0.8341, 0.0586], ["Ga", 0.9997, 0.3334, 0.0588], ["N", 0.0, 0.5, 0.0724], ["N", 0.1667, 0.8333, 0.0724], ["N", 0.0, 0.0, 0.0724], ["N", 0.1667, 0.3333, 0.0724], ["N", 0.3333, 0.6667, 0.0724], ["N", 0.3333, 0.1667, 0.0724], ["N", 0.5, 0.5, 0.0724], ["N", 0.6667, 0.8333, 0.0724], ["N", 0.5, 0.0, 0.0724], ["N", 0.6667, 0.3333, 0.0724], ["N", 0.8333, 0.6667, 0.0724], ["N", 0.8333, 0.1667, 0.0724], ["Ga", 0.0, 0.5, 0.1161], ["Ga", 0.1667, 0.8333, 0.1161], ["Ga", 0.0, 0.0, 0.1161], ["Ga", 0.1667, 0.3333, 0.1161], ["Ga", 0.3333, 0.6667, 0.1161], ["Ga", 0.3333, 0.1667, 0.1161], ["Ga", 0.5, 0.5, 0.1161], ["Ga", 0.6667, 0.8333, 0.1161], ["Ga", 0.5, 0.0, 0.1161], ["Ga", 0.6667, 0.3333, 0.1161], ["Ga", 0.8333, 0.6667, 0.1161], ["Ga", 0.8333, 0.1667, 0.1161], ["N", 0.1667, 0.6667, 0.1305], ["N", 0.3333, 1.0, 0.1305], ["N", 0.1667, 0.1667, 0.1305], ["N", 0.3333, 0.5, 0.1305], ["N", 0.5, 0.8333, 0.1305], ["N", 0.5, 0.3333, 0.1305], ["N", 0.6667, 0.6667, 0.1305], ["N", 0.8333, 1.0, 0.1305], ["N", 0.6667, 0.1667, 0.1305], ["N", 0.8333, 0.5, 0.1305], ["N", 0.0, 0.8333, 0.1305], ["N", 1.0, 0.3333, 0.1305], ["Ga", 0.1667, 0.6667, 0.1742], ["Ga", 0.3333, 1.0, 0.1742], ["Ga", 0.1667, 0.1667, 0.1742], ["Ga", 0.3333, 0.5, 0.1742], ["Ga", 0.5, 0.8333, 0.1742], ["Ga", 0.5, 0.3333, 0.1742], ["Ga", 0.6667, 0.6667, 0.1742], ["Ga", 0.8333, 1.0, 0.1742], ["Ga", 0.6667, 0.1667, 0.1742], ["Ga", 0.8333, 0.5, 0.1742], ["Ga", 0.0, 0.8333, 0.1742], ["Ga", 1.0, 0.3333, 0.1742], ["N", 0.0, 0.5, 0.1885], ["N", 0.1667, 0.8333, 0.1885], ["N", 0.0, 0.0, 0.1885], ["N", 0.1667, 0.3333, 0.1885], ["N", 0.3333, 0.6667, 0.1885], ["N", 0.3333, 0.1667, 0.1885], ["N", 0.5, 0.5, 0.1885], ["N", 0.6667, 0.8333, 0.1885], ["N", 0.5, 0.0, 0.1885], ["N", 0.6667, 0.3333, 0.1885], ["N", 0.8333, 0.6667, 0.1885], ["N", 0.8333, 0.1667, 0.1885], ["Ga", 0.0, 0.5, 0.2323], ["Ga", 0.1667, 0.8333, 0.2323], ["Ga", 0.0, 0.0, 0.2323], ["Ga", 0.1667, 0.3333, 0.2323], ["Ga", 0.3333, 0.6667, 0.2323], ["Ga", 0.3333, 0.1667, 0.2323], ["Ga", 0.5, 0.5, 0.2323], ["Ga", 0.6667, 0.8333, 0.2323], ["Ga", 0.5, 0.0, 0.2323], ["Ga", 0.6667, 0.3333, 0.2323], ["Ga", 0.8333, 0.6667, 0.2323], ["Ga", 0.8333, 0.1667, 0.2323], ["N", 0.1667, 0.6667, 0.2466], ["N", 0.3333, 1.0, 0.2466], ["N", 0.1667, 0.1667, 0.2466], ["N", 0.3333, 0.5, 0.2466], ["N", 0.5, 0.8333, 0.2466], ["N", 0.5, 0.3333, 0.2466], ["N", 0.6667, 0.6667, 0.2466], ["N", 0.8333, 1.0, 0.2466], ["N", 0.6667, 0.1667, 0.2466], ["N", 0.8333, 0.5, 0.2466], ["N", 0.0, 0.8333, 0.2466], ["N", 1.0, 0.3333, 0.2466], ["H", 0.3333, 1.0, 0.2694], ["H", 0.1667, 0.1667, 0.2694], ["H", 0.3333, 0.5, 0.2694], ["H", 0.5, 0.8333, 0.2694], ["H", 0.6667, 0.6667, 0.2694], ["H", 0.6667, 0.1667, 0.2694], ["H", 0.8333, 0.5, 0.2694], ["H", 0.0, 0.8333, 0.2694], ["H", 1.0, 0.3333, 0.2694], ["Be", 0.6713, 0.3118, 0.7918], ["Ti", 0.6081, 0.7364, 0.8787], ["O", 0.3319, 0.8603, 0.9097], ["Be", 0.8891, 0.4582, 0.893], ["Be", 0.4575, 0.8556, 0.8339], ["Be", 0.5549, 0.8529, 0.7879], ["O", 0.095, 0.6554, 0.8241], ["Be", 0.1145, 0.5329, 0.836], ["Be", 0.3837, 0.8503, 0.9417], ["O", 0.6695, 0.3739, 0.6674], ["Be", 0.0221, 0.1545, 0.8488], ["Be", 0.155, 0.5772, 0.9431], ["O", 0.3437, 0.0912, 0.8902], ["O", 0.5527, 0.9611, 0.6697], ["Be", 0.0985, 0.7972, 0.7393], ["O", 0.1149, 0.7799, 0.7722], ["Be", 0.3025, 0.0154, 0.8199], ["O", 0.6611, 0.4823, 0.9156], ["Be", 0.6705, 0.0103, 0.9443], ["O", 0.2443, 0.5603, 0.858], ["Be", 0.9836, 0.1685, 0.9476], ["O", 0.1325, 0.7902, 0.6709], ["Be", 0.1215, 0.1272, 0.6928], ["Be", 0.5726, 0.1724, 0.7353], ["N", 0.0252, 0.9843, 0.6722], ["Be", 0.661, 0.6528, 0.6737], ["Be", 0.3075, 0.1826, 0.8688], ["O", 0.4215, 0.0487, 0.7338], ["O", 0.7073, 0.0501, 0.9111], ["N", 0.9805, 0.9325, 0.7721], ["O", 0.1288, 0.9402, 0.8182], ["Be", 0.9181, 0.3674, 0.7944], ["Be", 0.0386, 0.8362, 0.7916], ["O", 0.8785, 0.7024, 0.8052], ["O", 0.7523, 0.5769, 0.7576], ["Be", 0.0968, 0.893, 0.6865], ["O", 0.4044, 0.7139, 0.8129], ["O", 0.7606, 0.816, 0.9026], ["Be", 0.3998, 0.9714, 0.7647], ["Be", 0.0211, 0.7603, 0.8992], ["Ti", 0.8465, 0.6438, 0.8452], ["Ti", 0.4623, 0.4338, 0.914], ["O", 0.4345, 0.8561, 0.7693], ["Ti", 0.813, 0.845, 0.9412], ["O", 0.9484, 0.5076, 0.6711], ["O", 0.8724, 0.1418, 0.8601], ["Be", 0.8599, 0.1756, 0.8983], ["N", 0.6876, 0.8721, 0.9588], ["O", 0.4906, 0.7265, 0.7116], ["Be", 0.3285, 0.7161, 0.783], ["O", 0.6705, 0.1824, 0.7104], ["O", 0.3706, 0.0526, 0.7884], ["O", 0.026, 0.102, 0.7215], ["O", 0.1953, 0.4029, 0.667], ["Be", 0.4936, 0.8069, 0.6824], ["O", 0.5144, 0.9776, 0.9575], ["Be", 0.1302, 0.2036, 0.8982], ["Be", 0.2642, 0.9576, 0.9069], ["O", 0.7579, 0.2533, 0.8067], ["Be", 0.8834, 0.5584, 0.7408], ["O", 0.0099, 0.4869, 0.9598], ["Be", 0.9211, 0.1558, 0.7218], ["Be", 0.0754, 0.6426, 0.6929], ["O", 0.597, 0.1111, 0.8635], ["Ti", 0.8001, 0.7786, 0.7633], ["O", 0.9888, 0.0047, 0.9579], ["O", 0.4193, 0.1617, 0.6624], ["O", 0.1064, 0.8986, 0.9176], ["O", 0.7973, 0.6472, 0.6682], ["Be", 0.064, 0.2895, 0.8004], ["O", 0.0057, 0.6686, 0.7216], ["O", 0.1448, 0.9372, 0.7208], ["O", 0.2115, 0.3762, 0.7835], ["O", 0.4499, 0.5842, 0.8961], ["Ti", 0.4793, 0.3268, 0.6819], ["O", 0.2013, 0.5059, 0.9195], ["Be", 0.1506, 0.8057, 0.8396], ["O", 0.1728, 0.5824, 0.7077], ["Ti", 0.8391, 0.328, 0.696], ["O", 0.123, 0.2951, 0.9618], ["O", 0.5148, 0.5096, 0.6671], ["O", 0.2881, 0.7095, 0.9592], ["O", 0.6375, 0.7939, 0.7691], ["Be", 0.3556, 0.5842, 0.8332], ["O", 0.8442, 0.1739, 0.9596], ["N", 0.4913, 0.3697, 0.8741], ["N", 0.5209, 0.8395, 0.8705], ["O", 0.7809, 0.034, 0.7076], ["Be", 0.1978, 0.3773, 0.9337], ["N", 0.7672, 0.7824, 0.7228], ["O", 0.8106, 0.1995, 0.6658], ["O", 0.9692, 0.3137, 0.7172], ["O", 0.374, 0.6887, 0.6639], ["Be", 0.6541, 0.429, 0.8832], ["O", 0.8304, 0.696, 0.9609], ["Be", 0.803, 0.5519, 0.789], ["O", 0.4109, 0.4835, 0.8265], ["O", 0.0097, 0.7658, 0.8643], ["Be", 0.3428, 0.3998, 0.7972], ["O", 0.0283, 0.3917, 0.8211], ["Be", 0.0863, 0.0383, 0.7451], ["Be", 0.2936, 0.0615, 0.7282], ["Be", 0.608, 0.7692, 0.7337], ["Be", 0.6499, 0.4212, 0.7395], ["Ti", 0.7249, 0.1237, 0.8354], ["Be", 0.2878, 0.5497, 0.8902], ["Be", 0.1112, 0.9751, 0.9462], ["Ti", 0.8176, 0.5388, 0.9403], ["Ti", 0.297, 0.5436, 0.6938], ["Be", 0.0749, 0.6333, 0.7872], ["O", 0.7423, 0.3564, 0.9591], ["O", 0.677, 0.4377, 0.8118], ["Be", 0.8637, 0.3237, 0.9447], ["Ti", 0.8409, 0.9155, 0.6941], ["O", 0.7005, 0.671, 0.8527], ["O", 0.2797, 0.231, 0.6948], ["O", 0.6125, 0.9595, 0.8156], ["O", 0.1531, 0.1719, 0.867], ["Be", 0.0508, 0.022, 0.8041], ["O", 0.2802, 0.425, 0.7286], ["O", 0.2687, 0.3084, 0.9154], ["Be", 0.6809, 0.0762, 0.6878], ["O", 0.0346, 0.1434, 0.8149], ["Be", 0.3682, 0.843, 0.8767], ["O", 0.384, 0.1656, 0.8387], ["O", 0.7824, 0.4529, 0.7158], ["N", 0.3316, 0.9021, 0.8462], ["O", 0.6214, 0.2878, 0.7597], ["O", 0.9932, 0.1718, 0.9131], ["Ti", 0.4994, 0.3721, 0.8317], ["O", 0.9148, 0.5041, 0.7779], ["Ti", 0.1348, 0.4291, 0.7515], ["O", 0.9739, 0.2924, 0.7712], ["O", 0.1881, 0.5951, 0.7715], ["O", 0.6889, 0.8064, 0.6663], ["O", 0.4751, 0.4767, 0.955], ["Be", 0.4249, 0.0728, 0.8618], ["Be", 0.8004, 0.5169, 0.6807], ["Be", 0.3618, 0.1779, 0.7761], ["N", 0.9518, 0.6051, 0.9132], ["Be", 0.6072, 0.9994, 0.8856], ["O", 0.4118, 0.3139, 0.7926], ["O", 0.2619, 0.1605, 0.7491], ["O", 0.5041, 0.37, 0.7219], ["Be", 0.3244, 0.3053, 0.7271], ["O", 0.8709, 0.3272, 0.9086], ["O", 0.7958, 0.4725, 0.8671], ["O", 0.2216, 0.0019, 0.9698]]}, "definitions": "The barrier for holes is the channel's valence edge less the insulator's, and that for electrons is the insulator's conduction edge less the channel's. By our own rule, the glass's valence edge passes over one filled level for every 20 anions, which in oxides usually puts it 0.2 to 0.7 eV under the highest, and with nitrogen can put it further. Its conduction edge passes over up to as many empty levels that are spread over fewer than ten atoms.", "run_times": ["r²SCAN and HSE06 on the channel's crystal (4 atoms): 11 s on 16 vCPUs (Intel Xeon).", "melt, quench and vibrations of the glass with PET-MAD, 6 runs (139 atoms): 2,732 to 3,923 s each on 4 vCPUs (AMD EPYC, Intel Xeon).", "r²SCAN relaxation of the glass in the DFT code, 6 runs (139 atoms): 199 to 431 s each on 16 vCPUs (AMD EPYC, Intel Xeon).", "levels of the glass in the DFT code, once with HSE06 and twice with dielectric-dependent PBE0, 6 runs (139 atoms): 222 to 507 s each on 16 vCPUs (AMD EPYC, Intel Xeon).", "melt and quench of the insulator on the channel with PET-MAD, 10 runs (316 atoms): 957 to 1,997 s each on 16 vCPUs (AMD EPYC, Intel Xeon).", "r²SCAN relaxation of the stack in the DFT code, 10 runs (406 atoms): 292 to 930 s each on 16 vCPUs (AMD EPYC, Intel Xeon)."]}